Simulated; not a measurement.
{"formula": "Cs2Li2ThSe4", "space_group": "C2/m", "property": "band gap", "method": {"name": "HSE06, without phonons or spin–orbit coupling, but for the values that name the coupling", "program": "dft", "known_error": "In our tests on 150 semiconductors to which it gave 1 to 4 eV, HSE06 missed the measured gap by 0.3 eV on average, and was up to about 1 eV too narrow in ionic ones."}, "notes": ["The change that spin–orbit coupling makes to the gap is from HSE06 made self-consistent with it.", "Coordinates of k are in the reciprocal axes of the conventional cell."], "values": {"band_gap_eV": 2.75, "gap_type": "indirect", "valence_top_at": "zone-boundary point k = (1, 0, −0.5)", "conduction_bottom_at": "zone-boundary point k = (1, 0, 0)", "least_direct_gap_eV": 2.94, "least_direct_gap_at": "zone-boundary point k = (1, 0, 0)", "band_gap_with_spin_orbit_eV": 2.74, "least_direct_gap_with_spin_orbit_eV": 2.87}, "structure": {"cell": {"a": 15.838, "b": 4.366, "c": 8.232, "beta": 108.91}, "sites": [["Cs", "4i", 0.14, 0, 0.5632], ["Li", "4i", 0.3182, 0, 0.0143], ["Th", "2a", 0, 0, 0], ["Se", "4i", 0.1924, 0, 0.1534], ["Se", "4i", 0.4814, 0, 0.2256]], "relaxed_in": "r²SCAN+rVV10", "starting_structure": "a calculated one from the Alexandria database"}, "ground_state": {"method": "r²SCAN+rVV10", "program": "dft", "energy_above_hull_meV_per_atom": 0, "band_gap_eV": 2.39, "band_gap_with_spin_orbit_eV": 2.37, "magnetic_order": "none"}, "run_times": {"this_property": ["HSE06 single point with band energies, 2 runs (9 atoms): 12 s (16 k-points, bands at 1 k-point) and 25 s (36 k-points, bands at 3 k-points) on 16 vCPUs (Intel Xeon).", "HSE06+SOC single point with band energies (9 atoms, 16 k-points, bands at 1 k-point): 87 s on 16 vCPUs (Intel Xeon).", "Together these used 33 vCPU-minutes."]}}